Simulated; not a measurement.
{"film": "amorphous SiO₂", "guest": "Ir", "charge": "0", "method": "Plane-wave PAW DFT in our DFT code, at Γ, in fixed periodic cells with one added atom of the guest. Many starts were proposed by a learned potential, and r²SCAN found every structure here, with a cutoff of 330 eV, coarse grids and a held total spin. Energies are single points at those structures, with a free spin and the program's search for lower electronic states, in r²SCAN, r²SCAN+rVV10 and PBEsol at 570 eV, and in HSE06 and DD-PBE0 at 510 eV. (The cutoffs are smooth, and the program's warnings quote their upper ends, 10% higher.) Another method may prefer another site, spin or path than r²SCAN's. DD-PBE0 is PBE0 with 1/ε∞ of exact exchange, here 0.47. A full shell with a wide gap was tested for a magnetic state only in r²SCAN. There is no spin–orbit coupling, and no thermal or zero-point term. A cell's highest filled and lowest empty Kohn–Sham levels are given where they lie at the guest, shifted for its images, which can put them outside the gap.", "cells": "The film is modelled by 6 periodic cells, with no surface, which were chosen from 12 for a low energy, a wide gap and few dangling bonds. First the learned potential PET-MAD-S 1.6 quenched them from the melt at a median rate of about 80 K/ps, with springs to keep hot anions from pairing. r²SCAN, in an earlier build of our DFT code, then aged each by keeping whichever of over 100 local disturbances lowered it, and r²SCAN+rVV10 relaxed it to zero stress. This record uses 4 of them.", "check_against_measurements": "This film and charge haven't been checked. In the method's main check, which it missed, singly charged ions' barriers in SiO₂ and As₂Se₃ were about a quarter too low. Six looser comparisons were from 56% too low to 31% too high, and four disputed or doubtful measurements were missed by factors of 2 to 9.", "known_errors": "Cells' barriers scatter by a median 21% of their mean. A missed chain leaves a barrier too high, and a missed site too low. Searched twice as hard from another seed, 11 barriers under 2.8 eV moved by a mean of 7% (37% at worst). Higher ones are usually too high: 11 moved by a mean of 12% (39% at worst), mostly downwards. The RPA, at r²SCAN's structures, differed from 113 full shells' barriers by a mean of 4%, and VASP's r²SCAN from 14 barriers by 1%. In cells four times as large, 9 barriers at charge +1 moved by a mean of 1.4%, and 3 other saddles weren't found again. Real films have rarer and deeper traps, and other defects, than a few small cells do.", "film_alone": {"atoms_in_a_cell": {"O": 72, "Si": 36}, "density_g_per_cm3": 2.24, "r²SCAN_permittivity_at_Γ_as_a_median_of_three_cells": {"static": 3.82, "optical": 2.14}, "gap_at_Γ_eV": {"r²SCAN": 6.39, "r²SCAN+rVV10": 6.27, "PBEsol": 5.66, "HSE06": 7.5, "DD-PBE0": 10.58}}, "definitions": "A cell's barrier is the highest top on the lowest chain of hops found that takes the guest from its lowest site to a site at least 10 Å away, and counts from the lowest site. The search, in r²SCAN, pulled the guest from the low sites in many directions, ran elastic bands between some of them, converged the saddles that mattered, and relaxed to both sides of each. The other methods were run only at the first site and r²SCAN's one or two highest tops, so they can miss their own highest. It's that atom's own barrier, with no field and no other defect. The charge is the whole cell's, and the barrier has no correction for its images. The film's strain energy is that of its atoms as they stand, with the guest taken away, over the untouched film. Its lasting change compares the last site with the first, each emptied and relaxed. Two of the film's atoms count as bonded up to 0.33 Å over their covalent radii's sum, unless both are Si, Ge, B or P and they share two or more N, O or C neighbours. A bond is listed as broken or made only if their distance also changes by over 0.5 Å, and a metal's contacts with metals, Si or Ge aren't listed.", "this_charge's_mean_energy_over_the_stablest_at_mid-gap_eV": {"r²SCAN": 0.0, "HSE06": 0.0}, "mean_barrier_eV": {"r²SCAN": 2.07, "r²SCAN+rVV10": 2.04, "PBEsol": 1.95, "HSE06": 2.1, "DD-PBE0": 2.27}, "methods_spread_percent_of_r²SCAN's": 15, "methods_agree_on_the_cells'_order": false, "rates": {"about": "log₁₀ of the rate a second of such a move, from each method's mean barrier, with an assumed prefactor of 10¹³ a second, no field, and the film and the charge unchanged. An error of 0.2 eV is 1.5 powers of ten at 400 °C.", "100 °C": {"r²SCAN": -15.0, "r²SCAN+rVV10": -14.6, "PBEsol": -13.3, "HSE06": -15.4, "DD-PBE0": -17.7, "r²SCAN's_slowest_and_fastest_cells": [-16.7, -12.6]}, "400 °C": {"r²SCAN": -2.5, "r²SCAN+rVV10": -2.3, "PBEsol": -1.6, "HSE06": -2.7, "DD-PBE0": -4.0, "r²SCAN's_slowest_and_fastest_cells": [-3.4, -1.2]}}, "by_cell": {"cell 1": {"search": "325 pulls and 19 bands met 156 sites and 30 converged saddles, in 11,052 force calls, of which the last 4,011 gained little or nothing.", "barrier_eV": {"r²SCAN": 2.02, "r²SCAN+rVV10": 1.97, "PBEsol": 1.82, "HSE06": 2.07, "DD-PBE0": 2.08}, "r²SCAN": {"lowest_site": {"film's_bonds_changed": {"broken": {"Si–O": 1}}, "neighbours_Å": "O 1.90, O 2.17, Si 2.25", "guest's_Bader_charge_e": -0.12, "cell's_moment_μB": 1.0, "guest's_Hirshfeld_moment_μB": 0.84, "highest_filled_level": {"over_the_film's_valence_edge_eV": 2.61, "share_on_the_guest": 0.83}, "lowest_empty_level": {"over_the_film's_valence_edge_eV": 4.13, "share_on_the_guest": 0.77}, "film's_strain_energy_eV": 5.39, "atoms_within_3.6_Å_of_the_guest_xyz": "O 0.44 1.67 -0.79; O -0.60 -1.91 0.84; Si -1.85 1.03 0.77; Si -2.26 -1.62 0.99; O 2.61 -0.85 -1.33; O -2.56 -0.19 1.65; Si 1.15 2.13 -2.15; O -2.89 1.56 -0.41; O -1.68 2.24 1.84; O -2.98 -1.66 -0.45; Si 0.37 -3.26 1.09"}, "highest_top": {"distance_from_the_lowest_site_Å": 5.2, "film's_bonds_changed_since_then": {"made": {"Si–O": 1}}, "neighbours_Å": "O 2.09, O 2.23, O 2.47, Si 2.67", "guest's_Bader_charge_e": 0.0, "cell's_moment_μB": 1.0, "guest's_Hirshfeld_moment_μB": 0.88, "highest_filled_level": {"over_the_film's_valence_edge_eV": 3.49, "share_on_the_guest": 0.83}, "lowest_empty_level": {"over_the_film's_valence_edge_eV": 5.02, "share_on_the_guest": 0.78}, "film's_strain_energy_eV": 1.42, "atoms_within_3.6_Å_of_the_guest_xyz": "O 1.80 -0.23 1.03; O -2.13 -0.43 0.48; O -0.95 0.51 -2.22; Si 0.08 -0.78 -2.55; Si 1.69 -1.84 1.48; O -0.21 -2.27 -1.95; Si 2.82 1.05 0.68; Si -2.16 -1.95 1.14; O 1.30 -2.85 0.28; O 1.68 -0.39 -2.65; O 2.77 1.29 -0.91; Si -3.02 0.97 0.43; Si -0.01 -3.16 -0.62; O -2.21 2.06 1.26; O -1.31 -3.06 0.34; O 2.28 2.36 1.38; Si -2.12 1.64 -2.35; O 0.83 -2.02 2.85"}, "hops": [{"top_eV": 1.83, "neighbours_at_the_top_Å": "O 1.94, Si 2.35, O 2.40", "next_site_eV": 0.03, "neighbours_there_Å": "O 1.89, O 2.16, Si 2.24", "guest_moves_Å": 1.2, "film's_largest_move_Å": 1.3}, {"top_eV": 0.86, "neighbours_at_the_top_Å": "O 1.89, Si 2.22, O 2.53", "next_site_eV": 0.08, "neighbours_there_Å": "O 1.88, O 2.10, Si 2.22", "guest_moves_Å": 1.8, "film's_largest_move_Å": 0.6, "lesser_sites_passed": 1}, {"top_eV": 2.0, "neighbours_at_the_top_Å": "O 2.03, O 2.12", "next_site_eV": 0.91, "neighbours_there_Å": "O 1.90, O 2.11, Si 2.21", "guest_moves_Å": 4.3, "film's_largest_move_Å": 1.1, "lesser_sites_passed": 3}, {"top_eV": 1.82, "neighbours_at_the_top_Å": "O 2.06, O 2.25, O 2.25, Si 2.36", "next_site_eV": 0.92, "neighbours_there_Å": "O 1.98, O 2.06, Si 2.33", "guest_moves_Å": 2.3, "film's_largest_move_Å": 1.0}, {"top_eV": 2.02, "neighbours_at_the_top_Å": "O 2.09, O 2.23, O 2.47, Si 2.67", "next_site_eV": 0.69, "neighbours_there_Å": "O 1.88, O 2.11, Si 2.25", "guest_moves_Å": 3.1, "film's_largest_move_Å": 0.9, "lesser_sites_passed": 1}, {"top_eV": 1.92, "neighbours_at_the_top_Å": "O 1.90, Si 2.24, O 2.32", "next_site_eV": 1.58, "neighbours_there_Å": "O 1.97, O 2.09, Si 2.33", "guest_moves_Å": 4.5, "film's_largest_move_Å": 0.9, "lesser_sites_passed": 3}], "film's_bonds_changed_at_the_end": {"made": {"Si–O": 1}}, "lasting_change_in_the_film_eV": 0.0}}, "cell 2": {"search": "408 pulls and 15 bands met 185 sites and 42 converged saddles, in 13,551 force calls, of which the last 3,960 gained little or nothing.", "barrier_eV": {"r²SCAN": 2.2, "r²SCAN+rVV10": 2.15, "PBEsol": 1.74, "HSE06": 2.3, "DD-PBE0": 2.78}, "r²SCAN": {"lowest_site": {"film's_bonds_changed": {"broken": {"Si–O": 1}}, "neighbours_Å": "O 1.90, O 2.18, Si 2.21", "guest's_Bader_charge_e": -0.14, "cell's_moment_μB": 1.0, "guest's_Hirshfeld_moment_μB": 0.84, "highest_filled_level": {"over_the_film's_valence_edge_eV": 2.65, "share_on_the_guest": 0.86}, "lowest_empty_level": {"over_the_film's_valence_edge_eV": 4.19, "share_on_the_guest": 0.77}, "film's_strain_energy_eV": 5.32, "atoms_within_3.6_Å_of_the_guest_xyz": "O -1.71 -0.01 0.83; O 1.93 0.47 -0.90; Si -1.13 -0.54 -1.82; Si 2.62 1.63 0.10; Si -2.07 -0.39 2.34; O -1.00 0.70 -2.90; O 2.71 0.85 1.51; O -0.65 -0.52 3.12; O -0.65 -1.95 -2.51; O -2.74 -0.74 -1.60; O 1.62 2.88 0.09; Si 2.37 -0.37 -2.28; O 1.45 -2.03 2.38"}, "highest_top": {"distance_from_the_lowest_site_Å": 6.5, "film's_bonds_changed_since_then": {"made": {"Si–O": 1}}, "neighbours_Å": "O 1.92, O 2.14, Si 2.26", "guest's_Bader_charge_e": -0.18, "cell's_moment_μB": 1.0, "guest's_Hirshfeld_moment_μB": 0.81, "highest_filled_level": {"over_the_film's_valence_edge_eV": 2.32, "share_on_the_guest": 0.74}, "lowest_empty_level": {"over_the_film's_valence_edge_eV": 3.37, "share_on_the_guest": 0.74}, "film's_strain_energy_eV": 3.82, "atoms_within_3.6_Å_of_the_guest_xyz": "O 0.34 -1.22 1.44; O -1.11 1.66 -0.77; Si -1.10 0.10 1.97; Si -0.09 -2.53 0.39; O 0.83 -0.91 -2.47; O -2.53 0.75 1.34; Si -2.68 1.33 -0.15; O -0.47 1.27 2.90; O -0.47 -3.07 -1.12; Si -0.53 2.60 -2.03; Si -0.07 0.06 -3.42; O 0.25 1.60 -3.02; O -3.30 0.24 -1.17; O -1.39 -3.05 1.19"}, "hops": [{"top_eV": 1.48, "neighbours_at_the_top_Å": "O 1.96, O 2.14, Si 2.33", "next_site_eV": 0.03, "neighbours_there_Å": "O 1.92, O 2.12, Si 2.21", "guest_moves_Å": 1.9, "film's_largest_move_Å": 1.6, "lesser_sites_passed": 2}, {"top_eV": 1.73, "neighbours_at_the_top_Å": "O 2.19, O 2.21, Si 2.23, O 2.45", "next_site_eV": 1.26, "neighbours_there_Å": "O 1.92, Si 2.20, O 2.27", "guest_moves_Å": 1.8, "film's_largest_move_Å": 1.2, "lesser_sites_passed": 2}, {"top_eV": 2.16, "neighbours_at_the_top_Å": "O 2.02, Si 2.36", "next_site_eV": 1.32, "neighbours_there_Å": "O 1.91, Si 2.24, O 2.44", "guest_moves_Å": 2.2, "film's_largest_move_Å": 1.2, "lesser_sites_passed": 1}, {"top_eV": 1.7, "neighbours_at_the_top_Å": "O 1.83, Si 2.20", "next_site_eV": 0.73, "neighbours_there_Å": "O 1.87, O 2.12, Si 2.22", "guest_moves_Å": 1.9, "film's_largest_move_Å": 0.8}, {"top_eV": 2.2, "neighbours_at_the_top_Å": "O 1.92, O 2.14, Si 2.26", "next_site_eV": 0.43, "neighbours_there_Å": "O 1.89, O 2.08, Si 2.21", "guest_moves_Å": 1.1, "film's_largest_move_Å": 1.7}, {"top_eV": 2.17, "neighbours_at_the_top_Å": "O 1.96, O 2.00, Si 2.33, Si 2.36, O 2.67", "next_site_eV": 1.68, "neighbours_there_Å": "O 2.07, O 2.12, Si 2.35", "guest_moves_Å": 4.6, "film's_largest_move_Å": 1.1, "lesser_sites_passed": 3}], "film's_bonds_changed_at_the_end": {"made": {"Si–O": 1}}, "lasting_change_in_the_film_eV": 0.0}}, "cell 3": {"search": "7 paths that a learned potential proposed, 299 pulls (26 of them drawing together atoms of the film that had lost a bond) and 15 bands met 148 sites and 35 converged saddles, in 10,007 force calls, of which the last 4,250 gained little or nothing.", "barrier_eV": {"r²SCAN": 1.89, "r²SCAN+rVV10": 1.89, "PBEsol": 2.14, "HSE06": 1.93, "DD-PBE0": 1.98}, "r²SCAN": {"lowest_site": {"film's_bonds_changed": {"broken": {"Si–O": 1}}, "neighbours_Å": "O 1.90, O 2.17, Si 2.25, O 2.56", "guest's_Bader_charge_e": -0.1, "cell's_moment_μB": 1.0, "guest's_Hirshfeld_moment_μB": 0.85, "highest_filled_level": {"over_the_film's_valence_edge_eV": 2.69, "share_on_the_guest": 0.75}, "lowest_empty_level": {"over_the_film's_valence_edge_eV": 4.12, "share_on_the_guest": 0.78}, "film's_strain_energy_eV": 5.46, "atoms_within_3.6_Å_of_the_guest_xyz": "O 1.54 1.12 0.14; O -1.35 -1.38 -0.99; Si 0.79 -0.71 1.99; O -0.55 0.53 -2.44; Si -0.44 -2.81 -1.07; Si -1.72 -0.60 -2.46; Si 1.51 2.71 0.24; O 1.83 -1.94 1.69; O 0.82 -2.41 -1.97; O 1.70 0.41 2.75; O 0.00 3.28 0.44; O -0.14 -1.31 3.20; O 0.11 -3.45 0.30"}, "highest_top": {"distance_from_the_lowest_site_Å": 3.7, "film's_bonds_changed_since_then": {"made": {"Si–O": 1}}, "neighbours_Å": "O 2.06", "guest's_Bader_charge_e": 0.01, "cell's_moment_μB": 1.0, "guest's_Hirshfeld_moment_μB": 1.01, "highest_filled_level": {"over_the_film's_valence_edge_eV": 3.73, "share_on_the_guest": 0.84}, "lowest_empty_level": {"over_the_film's_valence_edge_eV": 5.09, "share_on_the_guest": 0.9}, "film's_strain_energy_eV": 0.38, "atoms_within_3.6_Å_of_the_guest_xyz": "O 0.44 0.52 -1.95; Si 1.92 -0.26 -2.07; O -0.80 -1.95 1.92; O -0.13 0.32 2.95; O 1.70 -1.86 -1.89; O 3.03 0.48 -1.18; Si -0.24 1.73 -2.85; O 2.21 2.51 0.40; O 0.69 -3.34 0.36; Si 3.21 1.24 0.24; O 3.13 0.18 1.46; Si 1.91 -2.88 -0.62; O -0.58 2.95 -1.86; Si -0.93 -1.05 3.26"}, "hops": [{"top_eV": 0.73, "neighbours_at_the_top_Å": "O 1.89, Si 2.23", "next_site_eV": 0.23, "neighbours_there_Å": "O 1.94, Si 2.21, O 2.23", "guest_moves_Å": 2.5, "film's_largest_move_Å": 1.5}, {"top_eV": 1.89, "neighbours_at_the_top_Å": "O 2.06", "next_site_eV": 1.56, "neighbours_there_Å": "O 2.17, O 2.26, Si 3.05", "guest_moves_Å": 2.4, "film's_largest_move_Å": 1.6, "lesser_sites_passed": 1}, {"top_eV": 1.89, "neighbours_at_the_top_Å": "O 2.22, O 2.25, Si 2.43, O 2.52", "next_site_eV": 1.2, "neighbours_there_Å": "O 1.98, O 2.11, Si 2.30", "guest_moves_Å": 1.6, "film's_largest_move_Å": 0.6}, {"top_eV": 1.45, "neighbours_at_the_top_Å": "O 1.99, O 2.06, Si 2.37", "next_site_eV": 0.83, "neighbours_there_Å": "O 1.93, O 2.17, Si 2.26", "guest_moves_Å": 1.6, "film's_largest_move_Å": 1.3, "lesser_sites_passed": 1}, {"top_eV": 1.77, "neighbours_at_the_top_Å": "O 2.05, O 2.25, Si 2.37, O 2.39", "next_site_eV": 0.31, "neighbours_there_Å": "O 1.88, O 2.11, Si 2.20", "guest_moves_Å": 5.0, "film's_largest_move_Å": 1.2, "lesser_sites_passed": 3}, {"top_eV": 1.65, "neighbours_at_the_top_Å": "O 2.12, O 2.25, Si 2.32, O 2.61", "next_site_eV": 1.46, "neighbours_there_Å": "O 2.20, O 2.23, Si 2.47, O 2.50", "guest_moves_Å": 1.6, "film's_largest_move_Å": 0.9}], "film's_bonds_changed_at_the_end": {"made": {"Si–O": 1}}, "lasting_change_in_the_film_eV": 0.0}}, "cell 4": {"search": "171 pulls and 5 bands met 121 sites and 19 converged saddles, in 6,714 force calls, of which the last 4,077 gained little or nothing.", "barrier_eV": {"r²SCAN": 2.17, "r²SCAN+rVV10": 2.15, "PBEsol": 2.08, "HSE06": 2.1, "DD-PBE0": 2.26}, "r²SCAN": {"lowest_site": {"film's_bonds_changed": {"broken": {"Si–O": 1}}, "neighbours_Å": "O 1.94, O 2.10, Si 2.23", "guest's_Bader_charge_e": -0.17, "cell's_moment_μB": 1.0, "guest's_Hirshfeld_moment_μB": 0.84, "highest_filled_level": {"over_the_film's_valence_edge_eV": 2.65, "share_on_the_guest": 0.65}, "lowest_empty_level": {"over_the_film's_valence_edge_eV": 3.93, "share_on_the_guest": 0.77}, "film's_strain_energy_eV": 4.69, "atoms_within_3.6_Å_of_the_guest_xyz": "O -1.20 -0.15 1.52; O 1.40 -0.27 -1.53; Si -1.98 0.41 -0.93; Si -1.20 -1.72 1.87; O 0.34 -2.21 2.10; Si 1.60 1.18 -2.40; O -2.76 1.62 -0.19; O 1.42 2.48 -1.47; O -2.97 -0.90 -0.86; O -1.71 -2.69 0.68; O -1.96 0.83 -2.50; Si 1.66 -1.76 -2.29; O 2.83 -1.33 1.31; Si 1.78 -1.65 2.50; O 0.53 -2.86 -2.05"}, "highest_top": {"distance_from_the_lowest_site_Å": 3.9, "film's_bonds_changed_since_then": {"made": {"Si–O": 1}}, "neighbours_Å": "O 2.13, O 2.16, Si 2.52, O 2.61", "guest's_Bader_charge_e": -0.02, "cell's_moment_μB": 1.0, "guest's_Hirshfeld_moment_μB": 0.88, "highest_filled_level": {"over_the_film's_valence_edge_eV": 3.39, "share_on_the_guest": 0.85}, "lowest_empty_level": {"over_the_film's_valence_edge_eV": 4.92, "share_on_the_guest": 0.78}, "film's_strain_energy_eV": 2.08, "atoms_within_3.6_Å_of_the_guest_xyz": "O 1.46 -0.80 1.33; O -2.07 0.03 -0.63; Si 0.62 -1.65 -1.80; O -0.53 1.72 -1.90; Si 0.61 -0.41 2.71; O -0.87 -1.03 2.49; O -0.84 -2.39 -1.29; Si -2.06 1.53 -1.39; O 0.82 -0.33 -2.84; Si -2.16 -1.48 -1.42; O 1.82 -2.27 -0.85; Si 1.85 -2.34 0.74; O 0.46 1.15 3.07; Si 0.50 1.21 -3.07"}, "hops": [{"top_eV": 1.95, "top_is": "the highest point of a pull or a band, as no saddle converged", "neighbours_at_the_top_Å": "O 1.97, O 2.29, Si 2.32, O 2.42, Si 2.44", "next_site_eV": 0.18, "neighbours_there_Å": "O 1.90, Si 2.24, O 2.36, O 2.50", "guest_moves_Å": 2.2, "film's_largest_move_Å": 1.3}, {"top_eV": 2.12, "neighbours_at_the_top_Å": "O 2.04, O 2.16, O 2.44, Si 3.01", "next_site_eV": 0.54, "neighbours_there_Å": "O 1.84, O 2.17, Si 2.23", "guest_moves_Å": 1.1, "film's_largest_move_Å": 2.1}, {"top_eV": 2.17, "neighbours_at_the_top_Å": "O 2.13, O 2.16, Si 2.52, O 2.61", "next_site_eV": 1.36, "neighbours_there_Å": "O 2.12, O 2.14, Si 2.55", "guest_moves_Å": 2.9, "film's_largest_move_Å": 1.2}, {"top_eV": 2.04, "neighbours_at_the_top_Å": "O 2.04, Si 2.42, O 2.47", "next_site_eV": 0.31, "neighbours_there_Å": "O 1.93, O 2.12, Si 2.23", "guest_moves_Å": 5.0, "film's_largest_move_Å": 0.8, "lesser_sites_passed": 3}, {"top_eV": 2.06, "neighbours_at_the_top_Å": "Si 2.29, O 2.37, O 2.43", "next_site_eV": 1.22, "neighbours_there_Å": "O 1.94, O 2.31, Si 2.32", "guest_moves_Å": 3.1, "film's_largest_move_Å": 0.9, "lesser_sites_passed": 2}, {"top_eV": 2.13, "neighbours_at_the_top_Å": "O 1.98, Si 2.31, O 2.57, O 2.62", "next_site_eV": 1.85, "neighbours_there_Å": "O 1.98, O 2.12, Si 2.22", "guest_moves_Å": 1.6, "film's_largest_move_Å": 1.5}], "film's_bonds_changed_at_the_end": {"made": {"Si–O": 1}}, "lasting_change_in_the_film_eV": 0.0}}}, "run_times": ["further relaxations at one charge, in r²SCAN at the searches' cutoff, in our DFT code, 4 runs (109 atoms): 149 to 160 s each on one H200.", "a stretch of the search for hops, in r²SCAN at the searches' cutoff, in our DFT code, 5 runs (109 atoms): 1,093 to 3,098 s each on one H200.", "bands that could complete a lower chain, in r²SCAN at the searches' cutoff, in our DFT code, 3 runs (109 atoms): 71 to 173 s each on one H100.", "single points in r²SCAN, with the search for lower states, in our DFT code, 12 runs (108 to 109 atoms): 178 to 1,174 s each on 8 vCPUs (AMD EPYC, AMD EPYC 9755, Intel Xeon).", "single points in r²SCAN, then r²SCAN+rVV10, then PBEsol, with the search for lower states, in our DFT code, 12 runs (109 atoms): 151 to 457 s each on 8 vCPUs (AMD EPYC, AMD EPYC 9755).", "single points in HSE06, then DD-PBE0, with the search for lower states, in our DFT code, 10 runs (109 atoms): 29 to 45 s each on one H200.", "relaxations of the film with the guest taken out, in r²SCAN at the searches' cutoff, in our DFT code, 4 runs (108 atoms): 195 to 286 s each on 4 vCPUs (AMD EPYC, AMD EPYC 9755).", "a stretch of the search for hops, in r²SCAN at the searches' cutoff, in our DFT code (109 atoms): 1,120 s on one H100.", "single points in HSE06, then DD-PBE0, with the search for lower states, in our DFT code, 2 runs (109 atoms): 37 to 39 s each on one H100.", "searches for saddles and their ends with a learned potential, and not DFT, 2 runs (109 atoms): 567 to 694 s each on one shared H100.", "saddles from proposed paths, in r²SCAN at the searches' cutoff, in our DFT code (109 atoms): 248 s on one H200."]}